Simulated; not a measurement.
{"defect": "a vacancy of O", "place": "1.7 Å into the amorphous Al₂O₃ from interface 1, ZnO(11-20) under amorphous Al₂O₃", "stack": "amorphous Al₂O₃ on ZnO(11-20)", "series": ["the O vacancy in a stack of amorphous Al₂O₃ on ZnO(11-20), by its depth at interface 1, ZnO(11-20) under amorphous Al₂O₃"], "model": "The clean cell has 253 atoms and is 11.2 × 10.4 Å in the plane. It repeats 13 Å of ZnO and 12 Å of amorphous Al₂O₃, with no vacuum. The periodic stack has 13 Å of ZnO(11-20), at its own lattice, and 12 Å of amorphous Al₂O₃, with two abrupt interfaces and no hydrogen. The glass was melted and quenched between the crystal's faces, with springs to keep the crystal whole, on the learned potential NEP89, and then annealed on the learned potential PET-MAD, while a restraint kept the layers from polarising along the normal. This one was chosen from 8 that r²SCAN relaxed, by their energies, gaps, built-in fields and odd coordinations. r²SCAN aged it by keeping whichever of 210 local disturbances lowered it without ordering the glass further, and relaxed its atoms and its period. One that lowered it by 0.3 eV, at rough settings, wasn't kept. It is one model of many possible local structures. The disorder of so small a cell leaves a built-in field of about 0.7 V/nm in the film, in HSE06, which shifts its levels with depth.", "method": "Plane-wave PAW DFT in our DFT code, with waves that fade out about a cutoff of 510 eV and end at 561, the one k-point (¼, ¼, ¼) and 0.01 eV of Gaussian smearing. The meta-GGA r²SCAN and the screened hybrid HSE06 each relaxed all the atoms, at a fixed lattice. The learned potential PET-MAD, which knows no charge, relaxed 50 starts near this site and proposed 15 forms. Rough neutral single points, and then the relaxed states' orbitals, suggested which charges could be stable with the Fermi level between about -0.1 and 4.1 eV on HSE06's scale below. No charge past ±4 was tried, nor past ±2 in a cell that differs from the clean one only by an O atom or an added H. r²SCAN relaxed the likeliest forms, and some that were built by rule, with the charge +2, +1 or 0. In each charge that it held, it also relaxed any new form among the lowest two that another learned potential found from those forms and 32 or more distortions. That search had two rounds, whose starts and forms are counted together, repeats included. The second had more and other distortions, and handed up to twice as many forms to r²SCAN. HSE06 relaxed the lowest of them and further starts, with the charge +2, +1 or 0. Each charge's lowest state was then solved again, in every functional, with a free spin and a search for lower electronic states. A charge counts only if it stays at the defect. Its periodic images are removed by this study's own solution of Komsa and Pasquarello's model, with a Gaussian charge and a fitted dipole between layers of calculated permittivity, lined up at the far atoms. As a check, HSE06 relaxed each state again in a cell of twice the area, without that search. A layer's band edges are calculated apart, in the same functional on a k-mesh, and lined up by the potential at its inner atoms. They are the bulk material's, and lack a thin layer's confinement, though a monolayer's are those of the lone sheet. A crystal's have r²SCAN's shift from spin–orbit coupling, which nothing else has, and a glass's lie in the tails of its bands. No energy has vibrations or temperature.", "known_errors": "Against 10 measured levels of dangling bonds at Si and SiC under SiO₂, HSE06 was 0.58 eV off on average (28% of the gap). That failed our check, as it did no better between like cases than predicting no change. On Si its +1/0 levels were on average 0.31 eV too low (28%), and its 0/−1 levels 0.13 eV too high (12%). On SiC those of a C adatom over a second-layer C, which may not be the measured centre, were 2.01 eV too high (62%). Against 46 measured levels of main-group defects in bulk crystals, placed in the middle of such stacks' channels, HSE06 gave a value for 43, and was 0.13 eV off on average (7% of the gap). That missed our marks, but beat predicting no change between like cases. Against 24 measured levels of transition metals placed likewise, HSE06 was 0.18 eV off on average (13% of the gap). That passed our check. Against 9 measured levels in insulators, which are less surely assigned, HSE06 gave a value for 7, and was 0.54 eV off on average (8% of the insulator's calculated gap), mostly too low. That missed our marks, but beat predicting no change between like cases. Against 36 measured valence offsets at insulators, HSE06 was 0.73 eV off on average (36% of their size), mostly too low. That missed our marks, but beat predicting no change between like cases. HSE06's isotropic hyperfine couplings were a median of 22% from 9 measured ones. That missed our marks, but beat predicting no change between like cases. This stack's HSE06 barrier for holes from ZnO into amorphous Al₂O₃, as a mean over its interfaces, is 0.93 eV (85%) under the median of 2 laboratories' measurements. A 4×4 k-mesh moved r²SCAN's formation energies of seven defects by up to 0.03 eV (about 1%) in a stack on Si that is 12 Å wide, and a Si vacancy's by 0.18 eV (about 5%) in one of 11 Å. The search for forms had one round unless the method says two, and it can miss a lower one, above all in a glass. After one round, a harder search put some charge over 0.1 eV lower in r²SCAN in 18 of 70 random defects, by 0.55 eV on average (19% of those formation energies) and up to 1.3. After two, a third round did so in 8 of 50 others, by 0.47 eV on average (23% of those formation energies) and up to 1.0. A state with fewer than two unpaired electrons had our DFT code's light search for lower electronic states, and its standard one lowered none of 180 such states. In 139 defects, VASP's r²SCAN levels on the same structures differed by 0.02 eV on average (0.8% of the first layer's HSE06 gap).", "notes": ["In r²SCAN charge +2 lies 0.91 eV lower, by its relaxation alone, once the defect has moved to a site nearby, which isn't counted here.", "In charge 0 the atoms ended in different forms in HSE06 and r²SCAN, so part of their difference is one of structure.", "No vacancy was annealed. An ionic glass can close up around an ionised one, so charge +2 may reach lower forms, which would raise its levels. In two bulk cells of amorphous IGZO, anneals gained 0.5 to 0.9 eV, though much of that may have been the glass's own ageing.", "The defect may have further levels in its own layer's wider gap, since a charge whose orbital lies in the bands of ZnO can't be kept on it here.", "In HSE06 the valence band of amorphous Al₂O₃ reaches into the gap of ZnO, to 0.17 eV, so a level or a Fermi level under that lies in that band.", "At a level outside the gap of ZnO, one of the two charges would in time give its carrier to those bands. It stays at the defect here, since this thin cell's gap is wider or its own atoms hold it."], "conventions": "Edges, levels and orbitals count from each functional's own valence edge of ZnO, where that layer comes nearest to the defect. A formation energy has the Fermi level there, and exchanges atoms with O₂ molecules. Atoms keep their numbers in the clean stack. The near atoms' places count from the defect's centre, with z across the layers. Each is at its periodic image nearest that, so a bond may cross the cell's edge. An IAO charge is an atom's charge in our DFT code's intrinsic atomic orbitals. A distortion includes any shift of whole layers against each other, which so small a cell can exaggerate.", "the_site_in_the_clean_stack_in_HSE06": {"atoms": [{"atom": "O184", "bonds_angstrom": ["Al 1.744", "Al 1.865", "Al 2.027"], "bond_angles_degrees": [109.5, 114.8, 116.3], "iao_charge": -0.92}], "distances_between_its_neighbours_angstrom": [3.04, 3.08, 3.31]}, "band_edges_eV": {"HSE06": {"ZnO": {"valence": 0.0, "conduction": 2.52}, "amorphous Al₂O₃": {"valence": 0.17, "conduction": 5.6}}, "HISS": {"ZnO": {"valence": 0.0, "conduction": 3.44}, "amorphous Al₂O₃": {"valence": 0.08, "conduction": 6.59}}, "TASK": {"ZnO": {"valence": 0.0, "conduction": 2.21}, "amorphous Al₂O₃": {"valence": -0.04, "conduction": 6.08}}, "r²SCAN": {"ZnO": {"valence": 0.0, "conduction": 1.24}, "amorphous Al₂O₃": {"valence": 0.05, "conduction": 4.43}}, "G₀W₀ from HSE06, in the bulk crystal, on HSE06's scale, with no like correction to the defect's levels": {"known_error": "G₀W₀'s edges aren't shown to be better than the hybrids'. It has no vertex terms or vibrations, its gap of Si is 1.41 eV, or 26% over the 1.12 measured at room temperature, and a start from r²SCAN made seven crystals' gaps 6 to 15% narrower.", "ZnO": {"valence": -1.18, "conduction": 2.63}}}, "lowest held charges as the Fermi level rises through the gap of ZnO": {"HSE06": ["+2"], "HISS": ["+2"], "TASK": ["+2"], "r²SCAN": ["+2"]}, "charge_transition_levels": [{"charges": "+2/+1", "eV": {"HSE06": 3.65, "HISS": 4.14, "TASK": 3.22, "r²SCAN": 2.68}, "against ZnO": {"over the conduction edge": ["HSE06", "HISS", "TASK", "r²SCAN"]}, "in_HSE06": {"both_charges_can_be_the_lowest": false, "mass_weighted_distortion_angstrom_root_u": 13.6, "note": "The two charges differ in their bonds, so the distortion and any relaxation energy include that rebonding, which may have a barrier.", "from the edges of ZnO, eV": {"over_valence": 3.65, "under_conduction": -1.13}, "from the edges of amorphous Al₂O₃, eV": {"over_valence": 3.49, "under_conduction": 1.95}, "at the fixed atoms of charge +1": {"vertical_level_eV": 0.72, "relaxation_energy_eV": 2.93}, "eV in a cell of twice the area": 3.56}}, {"charges": "+2/0", "eV": {"HSE06": 3.21, "HISS": 3.86, "TASK": 2.55, "r²SCAN": 2.29}, "against ZnO": {"over the conduction edge": ["HSE06", "HISS", "TASK", "r²SCAN"]}, "in_HSE06": {"both_charges_can_be_the_lowest": true, "mass_weighted_distortion_angstrom_root_u": 14.5, "note": "The two charges differ in their bonds, so the distortion and any relaxation energy include that rebonding, which may have a barrier.", "from the edges of ZnO, eV": {"over_valence": 3.21, "under_conduction": -0.69}, "from the edges of amorphous Al₂O₃, eV": {"over_valence": 3.05, "under_conduction": 2.39}, "eV in a cell of twice the area": 3.17}}, {"charges": "+1/0", "eV": {"HSE06": 2.77, "HISS": 3.59, "TASK": 1.87, "r²SCAN": 1.89}, "against ZnO": {"over the conduction edge": ["HSE06", "HISS", "r²SCAN"], "in the gap": ["TASK"]}, "in_HSE06": {"both_charges_can_be_the_lowest": false, "mass_weighted_distortion_angstrom_root_u": 5.6, "note": "The two charges differ in their bonds, so the distortion and any relaxation energy include that rebonding, which may have a barrier.", "from the edges of ZnO, eV": {"over_valence": 2.77, "under_conduction": -0.25}, "from the edges of amorphous Al₂O₃, eV": {"over_valence": 2.61, "under_conduction": 2.83}, "at the fixed atoms of charge 0": {"vertical_level_eV": 1.49, "relaxation_energy_eV": 1.29}, "eV in a cell of twice the area": 2.78}}], "U = E(q+1) + E(q−1) − 2E(q), in eV, by q": {"+1": {"HSE06": -0.88, "HISS": -0.55, "TASK": -1.34, "r²SCAN": -0.79}}, "charge_states": [{"charge": "+2", "formation_energy_eV": {"HSE06": -0.32, "HISS": -1.08, "r²SCAN": 1.83}, "in_HSE06": {"net_spin_moment_mu_B": 0, "atoms": [{"atom": "Al136", "bonds_angstrom": {"O232": 1.783, "O198": 1.788, "O191": 1.855, "O222": 1.892, "O248": 1.999}, "iao_charge": 1.31, "iao_charge_in_the_clean_stack": 1.3}, {"atom": "Al175", "bonds_angstrom": {"O244": 1.721, "O207": 1.721, "O218": 1.815, "O180": 1.851}, "bond_angles_degrees": [90.1, 90.5, 110.3, 111.0, 112.9, 134.7], "iao_charge": 1.36, "iao_charge_in_the_clean_stack": 1.26}, {"atom": "Al135", "bonds_angstrom": {"O114": 1.748, "O188": 1.751, "O195": 1.779, "O227": 1.832}, "bond_angles_degrees": [97.2, 97.3, 103.6, 105.0, 116.6, 133.5], "iao_charge": 1.26, "iao_charge_in_the_clean_stack": 1.22}, {"atom": "O240", "bonds_angstrom": {"Al154": 1.756, "Al176": 1.757, "Zn64": 1.962}, "bond_angles_degrees": [108.6, 121.9, 125.7], "iao_charge": -1.04, "iao_charge_in_the_clean_stack": -1.01}, {"atom": "Al176", "bonds_angstrom": {"O240": 1.757, "O241": 1.76, "O218": 1.786, "O238": 1.798}, "bond_angles_degrees": [90.4, 99.3, 101.7, 107.1, 114.6, 143.7], "iao_charge": 1.24, "iao_charge_in_the_clean_stack": 1.25}, {"atom": "O207", "bonds_angstrom": {"Al175": 1.721, "Al170": 1.763, "Al142": 1.81}, "bond_angles_degrees": [95.3, 101.6, 158.9], "iao_charge": -0.92, "iao_charge_in_the_clean_stack": -0.88}, {"atom": "Al177", "bonds_angstrom": {"O224": 1.719, "O113": 1.744, "O232": 1.823, "O128": 1.842}, "bond_angles_degrees": [83.8, 91.5, 109.2, 115.5, 116.9, 125.1], "iao_charge": 1.32, "iao_charge_in_the_clean_stack": 1.35}, {"atom": "O191", "bonds_angstrom": {"Al146": 1.788, "Al136": 1.855, "Al164": 1.872}, "bond_angles_degrees": [107.0, 108.0, 123.0], "iao_charge": -0.88, "iao_charge_in_the_clean_stack": -0.88}], "distances_across_the_defect_angstrom": {"Al175–Al135": 3.9, "Al136–Al175": 4.07, "Al136–Al135": 4.64}, "new_bonds_angstrom": {"O128–Al177": 1.84, "Al136–O191": 1.86, "Al136–O248": 2.0, "Al150–O224": 2.05, "Al156–O190": 2.18, "Al165–O234": 2.28}, "broken_bonds_angstrom": {"Al175–O240": 2.77, "Al176–O207": 2.87, "Al177–O191": 3.08}, "largest_move_of_a_host_atom_angstrom": {"within 5 Å": 1.51, "beyond": 0.71}, "included_correction_for_periodic_images_eV": 0.46, "near_atoms_angstrom": {"Al135": [-2.02, -0.76, -0.71], "Al175": [1.18, -1.45, 1.42], "Zn64": [0.94, -0.41, -2.3], "O227": [-0.91, -1.11, -2.13], "O188": [-2.18, 0.96, -0.97], "O195": [-1.79, -1.76, 0.74], "O218": [0.56, -2.57, 0.14], "O229": [0.98, 1.59, -2.0], "O240": [2.28, -1.23, -1.12], "O180": [2.42, -0.07, 1.46], "O198": [-1.14, 1.11, 2.34], "O244": [0.0, -1.25, 2.66], "Al157": [2.06, 2.19, -0.73], "Al136": [0.03, 2.42, 1.98], "Zn58": [-0.99, 2.08, -2.12], "O232": [1.42, 2.69, 0.9], "O222": [-1.27, 2.91, 0.7], "Al176": [1.92, -2.94, -0.97], "O248": [1.21, 1.46, 3.28], "Al154": [3.84, -0.48, -0.81], "O207": [2.41, -2.58, 1.83], "O114": [-3.55, -1.44, -1.2], "Al170": [3.7, -1.39, 1.96], "O238": [0.99, -3.63, -2.35], "O128": [2.27, 3.98, -0.99], "Al177": [1.44, 4.48, 0.58], "O191": [-0.38, 3.92, 3.0], "O113": [-0.09, -5.19, 0.21], "O241": [3.44, -3.81, -1.1], "Al142": [3.18, -4.03, 2.59], "Al146": [-0.37, 3.43, 4.72], "O224": [2.85, -5.11, 1.11], "Al164": [-1.92, 4.95, 2.73]}}, "change of HSE06's formation energy in a cell of twice the area, eV": 0.1, "higher_forms_without_the_electronic_search": {"r²SCAN": [{"eV_higher": 0.74, "net_spin_moment_mu_B": 0, "new_bonds_angstrom": {"O118–Al159": 2.0, "O128–Al177": 1.83, "Al130–O220": 1.88, "Al136–O191": 1.87, "Al136–O248": 1.9, "Al143–O246": 2.21, "Al148–O221": 2.0, "Al150–O224": 2.07, "Al154–O180": 2.18, "Al156–O190": 2.13, "Al165–O234": 2.11, "Al170–O185": 2.04, "Al175–O251": 1.87}, "broken_bonds_angstrom": {"O120–Al152": 2.5, "Al131–O248": 2.59, "Al145–O220": 2.62, "Al159–O185": 2.49, "Al164–O251": 2.5, "Al175–O180": 3.48, "Al176–O207": 2.76, "Al177–O191": 3.11}}, {"eV_higher": 1.03, "net_spin_moment_mu_B": 0, "new_bonds_angstrom": {"O118–Al159": 2.0, "O128–Al177": 1.85, "Al136–O191": 1.88, "Al136–O248": 1.95, "Al147–O216": 2.17, "Al150–O224": 2.16, "Al156–O190": 2.05, "Al165–O234": 2.06, "Al175–O185": 1.88}, "broken_bonds_angstrom": {"Al131–O248": 2.76, "Al145–O212": 2.55, "Al175–O218": 3.43, "Al176–O207": 2.92, "Al177–O191": 3.17}}]}}, {"charge": "+1", "formation_energy_eV": {"HSE06": 3.34, "HISS": 3.06, "r²SCAN": 4.52}, "in_HSE06": {"net_spin_moment_mu_B": 1, "atoms": [{"atom": "Al136", "bonds_angstrom": {"O198": 1.743, "O232": 1.77, "O222": 1.778}, "bond_angles_degrees": [89.3, 97.0, 121.2], "iao_charge": 0.99, "iao_charge_in_the_clean_stack": 1.3}, {"atom": "Al175", "bonds_angstrom": {"O207": 1.752, "O244": 1.756, "O218": 1.846, "O180": 1.927, "O240": 2.127}, "iao_charge": 1.23, "iao_charge_in_the_clean_stack": 1.26}, {"atom": "Al135", "bonds_angstrom": {"O188": 1.748, "O114": 1.751, "O195": 1.754, "O227": 1.812}, "bond_angles_degrees": [94.6, 98.8, 105.5, 105.9, 115.5, 133.6], "iao_charge": 1.21, "iao_charge_in_the_clean_stack": 1.22}, {"atom": "Al176", "bonds_angstrom": {"O241": 1.75, "O218": 1.757, "O238": 1.799, "O240": 1.827}, "bond_angles_degrees": [83.3, 97.9, 103.3, 107.0, 113.7, 149.8], "iao_charge": 1.26, "iao_charge_in_the_clean_stack": 1.25}, {"atom": "O207", "bonds_angstrom": {"Al170": 1.748, "Al175": 1.752, "Al142": 1.863}, "bond_angles_degrees": [95.8, 99.5, 164.5], "iao_charge": -0.91, "iao_charge_in_the_clean_stack": -0.88}], "distances_across_the_defect_angstrom": {"Al136–Al175": 3.29, "Al136–Al135": 3.37, "Al175–Al135": 3.87}, "new_bonds_angstrom": {"Al154–O180": 2.18}, "broken_bonds_angstrom": {"Al176–O207": 2.86}, "largest_move_of_a_host_atom_angstrom": {"within 5 Å": 0.45, "beyond": 0.18}, "hirshfeld_spins": {"Al136": 0.38, "Al175": 0.09}, "hyperfine_couplings_MHz": [{"atom": "Al136", "isotope": "Al-27", "isotropic": 656.2, "principal_values": [621.8, 622.3, 724.5]}, {"atom": "O229", "isotope": "O-17", "isotropic": -61.8, "principal_values": [-73.4, -56.1, -55.9]}, {"atom": "O232", "isotope": "O-17", "isotropic": -46.4, "principal_values": [-60.1, -39.8, -39.3]}, {"atom": "Al175", "isotope": "Al-27", "isotropic": 13.4, "principal_values": [9.8, 10.0, 20.4]}], "localised_orbitals": [{"eV": 1.39, "spin": "up", "filling": 1.0, "share_on_the_near_atoms": 0.9, "largest_shares": {"Al136": 0.39, "Al175": 0.07, "O229": 0.06}}, {"eV": 3.65, "spin": "down", "filling": 0.0, "share_on_the_near_atoms": 0.51, "largest_shares": {"Al136": 0.17, "O229": 0.04, "Zn64": 0.04, "Al175": 0.04}}], "included_correction_for_periodic_images_eV": 0.11, "near_atoms_angstrom": {"Al136": [-0.26, 1.59, 0.78], "Al175": [1.25, -1.31, 1.06], "Al135": [-2.08, -0.76, -0.83], "Zn64": [0.9, -0.41, -2.16], "O244": [0.06, -0.95, 2.29], "O195": [-1.87, -1.74, 0.61], "O240": [2.15, -1.31, -0.87], "O227": [-0.97, -1.15, -2.21], "O188": [-2.24, 0.96, -1.1], "O218": [0.46, -2.68, 0.1], "O229": [0.96, 1.62, -2.06], "O198": [-1.13, 1.24, 2.25], "O180": [2.66, -0.01, 1.28], "O232": [1.16, 2.64, 0.78], "Al157": [2.05, 2.27, -0.74], "O222": [-1.46, 2.85, 0.39], "Zn58": [-1.0, 2.1, -2.24], "Al176": [1.85, -3.11, -0.87], "O207": [2.27, -2.48, 1.88], "O114": [-3.63, -1.45, -1.24], "Al170": [3.66, -1.43, 2.03], "O238": [0.96, -3.7, -2.32], "O241": [3.41, -3.89, -1.02], "Al142": [2.98, -4.03, 2.63]}}, "change of HSE06's formation energy in a cell of twice the area, eV": 0.0}, {"charge": "0", "formation_energy_eV": {"HSE06": 6.11, "HISS": 6.65, "r²SCAN": 6.41}, "in_HSE06": {"net_spin_moment_mu_B": 0, "atoms": [{"atom": "Al136", "bonds_angstrom": {"O198": 1.79, "O232": 1.825, "O222": 1.852}, "bond_angles_degrees": [86.0, 90.8, 116.3], "iao_charge": 0.75, "iao_charge_in_the_clean_stack": 1.3}, {"atom": "Al175", "bonds_angstrom": {"O244": 1.822, "O218": 1.889, "O207": 1.896, "O180": 1.94, "O240": 2.106}, "iao_charge": 1.04, "iao_charge_in_the_clean_stack": 1.26}, {"atom": "Al135", "bonds_angstrom": {"O188": 1.76, "O195": 1.77, "O114": 1.779, "O227": 1.823}, "bond_angles_degrees": [92.2, 98.0, 100.7, 102.5, 120.1, 136.0], "iao_charge": 1.18, "iao_charge_in_the_clean_stack": 1.22}], "distances_across_the_defect_angstrom": {"Al136–Al175": 2.88, "Al136–Al135": 3.2, "Al175–Al135": 3.58}, "largest_move_of_a_host_atom_angstrom": {"within 5 Å": 0.26, "beyond": 0.13}, "localised_orbitals": [{"eV": 2.01, "spin": "both", "filling": 1.0, "share_on_the_near_atoms": 0.91, "largest_shares": {"Al136": 0.32, "Al175": 0.14, "Zn64": 0.06}}], "included_correction_for_periodic_images_eV": 0.0, "near_atoms_angstrom": {"Al136": [-0.2, 1.42, 0.72], "Al175": [1.14, -1.13, 0.92], "Zn64": [0.89, -0.43, -2.03], "Al135": [-2.0, -0.76, -0.77], "O218": [0.34, -2.61, 0.05], "O195": [-1.91, -1.74, 0.7], "O227": [-0.96, -1.18, -2.21], "O244": [0.17, -1.11, 2.47], "O188": [-2.27, 0.94, -1.15], "O240": [2.22, -1.35, -0.87], "O198": [-1.08, 1.14, 2.26], "O229": [0.99, 1.63, -2.11], "O180": [2.63, 0.03, 1.34], "O232": [1.17, 2.62, 0.78], "Al157": [2.05, 2.22, -0.73], "O222": [-1.42, 2.77, 0.42], "Zn58": [-0.97, 2.07, -2.22], "O207": [2.31, -2.52, 1.45], "O114": [-3.58, -1.45, -1.22]}}, "change of HSE06's formation energy in a cell of twice the area, eV": 0.01}], "to_add_to_HSE06's_formation_energies_eV": {"with O from amorphous Al₂O₃ that is in equilibrium with the element Al": -5.0}, "agreement_of_the_functionals": {"formation_energies_of_one_sign": "2 of 3"}, "run_times": ["r²SCAN relaxation in our DFT code (253 atoms): 73 s on 16 vCPUs (AMD EPYC).", "search of the defect's forms with the learned potential PET-MAD, 2 runs (252 atoms): 265 to 325 s each on 16 vCPUs (AMD EPYC).", "r²SCAN single point with a search for lower states in our DFT code (253 atoms): 106 s on 16 vCPUs (AMD EPYC).", "r²SCAN rough single points on the proposed forms in our DFT code, 4 runs (252 atoms): 88 to 143 s each on 16 vCPUs (AMD EPYC, AMD EPYC 9755, Intel Xeon, Intel Xeon 6975P-C).", "r²SCAN relaxation in our DFT code, 16 runs (252 to 253 atoms): 11 to 20 s each on one H100.", "relaxations with a learned potential, and not DFT, 6 runs (252 atoms): 9 to 21 s each on one shared H100.", "r²SCAN single point with a search for lower states in our DFT code, 3 runs (252 atoms): 11 to 13 s each on one H100.", "HSE06 relaxation in our DFT code (253 atoms): 286 s on 16 vCPUs (AMD EPYC).", "HSE06 single point with a search for lower states in our DFT code (253 atoms): 45 s on one H200.", "HSE06 relaxation in our DFT code, 7 runs (252 to 505 atoms): 15 to 69 s each on one H100.", "HSE06 single point with a search for lower states in our DFT code, 5 runs (252 atoms): 33 to 37 s each on one H100.", "HISS single point with a search for lower states in our DFT code, 3 runs (252 atoms): 48 s each on one H100.", "HISS single point with a search for lower states in our DFT code (253 atoms): 56 s on one H200.", "TASK single point with a search for lower states in our DFT code, 3 runs (252 atoms): 11 to 13 s each on one H100.", "TASK single point with a search for lower states in our DFT code (253 atoms): 144 s on 16 vCPUs (AMD EPYC).", "HSE06 relaxation in our DFT code (506 atoms): 1,159 s on 60 vCPUs (Intel Xeon)."]}